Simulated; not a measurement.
{"formula": "Ti2Pd5", "space_group": "C2/c", "property": "plasma frequency and Fermi velocity", "method": {"name": "r²SCAN", "program": "The DFT code and BoltzTraP2 26.3.1", "known_error": "In our tests on 28 metals, its plasma frequencies missed the measured ones by 13% in the median and were mostly too high, most of all in the magnets Fe and FeSn, at 1.7 and 2.6 times the measured."}, "notes": ["BoltzTraP2 interpolated the bands from 2101 irreducible k-points. The sums over the Fermi surface are at 300 K, without spin–orbit coupling. The plasma frequency is Drude's, unscreened. All electrons are taken to have one mean free path λ, which isn't calculated. Correlations that make electrons heavier are left out."], "values": {"plasma_frequency_eV": 2.55, "rms_fermi_velocity_1e5_m_per_s": 2.27, "resistivity_times_mean_free_path_1e-16_ohm_m2": 19.1, "lowest_plasma_frequency_eV": 2.32, "highest_plasma_frequency_eV": 2.82, "resistivity_times_mean_free_path_along_best_axis_1e-16_ohm_m2": 15.9, "resistivity_times_mean_free_path_along_worst_axis_1e-16_ohm_m2": 22.2}, "structure": {"cell": {"a": 12.585, "b": 4.69, "c": 7.205, "beta": 95.25}, "sites": [["Ti", "8f", 0.0866, 0.1956, 0.1037], ["Pd", "4e", 0, 0.7079, 0.25], ["Pd", "8f", 0.1279, 0.3098, 0.4574], ["Pd", "8f", 0.2124, 0.1787, 0.82]], "relaxed_in": "r²SCAN", "starting_structure": "a calculated one from the Alexandria database"}, "ground_state": {"method": "r²SCAN", "program": "dft", "energy_above_hull_meV_per_atom": 92, "magnetic_order": "none"}, "notes_on_the_results": {"notes": ["The plasma frequency is 2.82 eV at 3° from the normal to the ab plane, 2.48 along b and 2.32 at 3° from a, with a root mean square of 2.55. On their own k-mesh, these sums have 0.73 states per eV and atom at the Fermi level.", "The resistivity times λ is 15.9 × 10⁻¹⁶ Ω m² at 8° from the normal to the ab plane, 20.5 along b and 22.2 at 8° from a, with a harmonic mean of 19.1."]}, "run_times": {"this_property": ["r²SCAN single point with band energies, 9 runs (14 atoms, 240 k-points): from 23 s (bands at 102 k-points) to 2.2 min (bands at 700 k-points) on 16 vCPUs (Intel Xeon), summing to 7.9 min.", "BoltzTraP2, band interpolation and Boltzmann transport, 4 runs (14 atoms): from 4 s (7 bands, 102 irreducible k-points) to 24 s (8 bands, 2,101 irreducible k-points) on 4 vCPUs (AMD EPYC), summing to 36 s.", "Together these used 2.2 vCPU-hours."]}}